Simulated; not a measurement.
{"formula": "Hg2Cr2O8·H2O", "space_group": "C2/c", "property": "effective masses", "method": {"name": "r²SCAN+rVV10 without spin–orbit coupling or phonons, as the bare bands' conductivity masses, averaged over each edge's carriers at 300 K", "program": "The DFT code and BoltzTraP2 26.3.1"}, "notes": ["A carrier's mass is the harmonic mean over directions.", "The distance to the next band is the least at one k-point, among the states within 0.1 eV of the edge.", "Spin–orbit coupling on its heavy atoms can change the masses markedly.", "Coordinates of k are in the reciprocal axes of the conventional cell.", "The remaining notes are on the crystal's structure and ground state.", "The gap in r²SCAN+rVV10 is typically 20 to 30% too narrow, by our tests."], "caution": "Some of these results are doubtful; see the notes after them.", "values": {"electron_mass_mₑ": 3.4, "electron_masses_by_direction_mₑ": {"along a": 1.4, "normal to the ab plane": 8.0, "along b": 15}, "electron_density_of_states_mass_mₑ": 8.4, "effective_density_of_conduction_states_at_300_K_per_cm3": 6.1e+20, "conduction_bottom_at": "near k = (0.49, 0.31, −0.35)", "distance_to_the_next_conduction_band_eV": 0.04, "hole_mass_mₑ": 4.8, "hole_masses_by_direction_mₑ": {"along b": 3.4, "at 8° from [10−1]": 4.5, "at 2° from [101]": 9.2}, "hole_density_of_states_mass_mₑ": 7.9, "effective_density_of_valence_states_at_300_K_per_cm3": 5.6e+20, "valence_top_at": "near k = (0, 0.36, 0)", "distance_to_the_next_valence_band_eV": 0.0}, "structure": {"cell": {"a": 11.892, "b": 5.113, "c": 13.065, "beta": 108.53}, "sites": [["Hg", "8f", 0.1245, 0.2245, 0.3743], ["Cr", "8f", 0.1489, 0.3068, 0.0983], ["O", "4e", 0, 0.8538, 0.25], ["O", "8f", 0.049, 0.3617, 0.1651], ["O", "8f", 0.0857, 0.1701, 0.9847], ["O", "8f", 0.2008, 0.4001, 0.573], ["O", "8f", 0.2458, 0.3742, 0.8302], ["H", "8f", 0.0325, 0.264, 0.708]], "relaxed_in": "r²SCAN+rVV10", "starting_structure": "a measured one from the Crystallography Open Database"}, "ground_state": {"method": "r²SCAN+rVV10", "program": "dft", "energy_above_hull_meV_per_atom": 1, "magnetic_order": "none"}, "notes_on_the_results": {"on_the_method": {"known_error": "We have no test on bands as narrow as its electrons' and holes', whose masses depend strongly on the functional, and whose real carriers often hop as small polarons."}}, "run_times": {"this_property": ["r²SCAN+rVV10 single point with band energies, 7 runs (30 atoms, 30 k-points): from 7 s (bands at 2 k-points) to 54 s (bands at 320 k-points) on 16 vCPUs (AMD EPYC), summing to 3.6 min.", "BoltzTraP2, band interpolation and Boltzmann transport (30 atoms, 11 bands, 608 irreducible k-points): 21 s on 4 vCPUs (AMD EPYC).", "Together these used 59 vCPU-minutes."]}}